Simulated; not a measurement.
{"formula": "NaYAt4", "space_group": "P2/m", "property": "spin–orbit splittings at the band edges", "method": {"name": "r²SCAN with spin–orbit coupling", "program": "dft", "known_error": "In our tests on 11 semiconductors with no atom heavier than tellurium, r²SCAN's split-off energies were typically 5% under the measured ones (in Carrier and Wei, arXiv:cond-mat/0403409), while its gaps are usually too narrow, and its spin splittings have had only one test against measurement (Sakano et al., arXiv:1205.3005)."}, "notes": ["The bands, and so the gap, were made self-consistent with spin–orbit coupling, with no atom moved.", "The crystal has an inversion, which with time reversal keeps every level twofold, so no band's spins are split.", "The remaining notes are on the crystal's structure and ground state.", "Nearly all the compounds of At from which the hull is built are copies of like elements' compounds, so a missing competing phase is likelier than usual.", "Spin–orbit coupling, left out unless a result names it, is strong in At. In our r²SCAN tests it raised four astatides' formation energies by 0.2 eV per At atom, lowered KAtF₄'s by as much, and narrowed the astatides' gaps by up to 0.9 eV.", "The gap in r²SCAN+rVV10 is typically 20 to 30% too narrow, by our tests.", "With spin–orbit coupling a gap in r²SCAN+rVV10 is usually too narrow, so it needn't be nearer the real one than the gap without."], "caution": "Some of these results are doubtful; see the notes after them.", "structure": {"cell": {"a": 7.13, "b": 4.475, "c": 7.857, "beta": 89.79}, "sites": [["Na", "1a", 0, 0, 0], ["Y", "1f", 0, 0.5, 0.5], ["At", "2m", 0.2601, 0, 0.6582], ["At", "2n", 0.258, 0.5, 0.1827]], "relaxed_in": "r²SCAN+rVV10", "starting_structure": "a guess, made by putting other elements into another crystal's structure, with its cell estimated from like compounds, by learned potentials and a fit to DFT's volumes"}, "values": {"r²SCAN_gap_without_the_coupling_eV": 2.27, "r²SCAN_gap_with_the_coupling_eV": 1.41, "valence_top_at": "Γ", "conduction_bottom_at": "Γ", "valence_spin_splitting_meV": 0, "valence_spin_splitting_coefficient_α_eV_Å": 0, "conduction_spin_splitting_meV": 0, "conduction_spin_splitting_coefficient_α_eV_Å": 0}, "ground_state": {"method": "r²SCAN+rVV10", "program": "dft", "energy_above_hull_meV_per_atom": 12, "magnetic_order": "none"}, "notes_on_the_results": {"notes": ["Without the coupling, the valence edge at Γ has three levels within 190 meV. With it, the second pair of levels there lies 113 meV lower than the first, and the third 657 meV lower. The closest fit to one threefold level has a split-off energy of 581 meV. That doesn't count as a value, since without the coupling another level lies only 111 meV beyond them, and may be among those pairs.", "Without the coupling, the conduction edge isn't a threefold level that lies clear of the other bands, so it gets no split-off energy."]}, "run_times": {"this_property": ["r²SCAN single point, 2 runs (6 atoms): 17 s (48 k-points) and 28 s (168 k-points) on 4 vCPUs (Intel Xeon).", "r²SCAN single point with band energies, 2 runs (6 atoms, 48 k-points): 16 s (bands at 21 k-points) and 46 s (bands at 94 k-points) on 4 vCPUs (Intel Xeon).", "r²SCAN+SOC single point with band energies (6 atoms, 48 k-points, with a search for the band edges over many further k-points): 3.3 min on 16 vCPUs (Intel Xeon).", "Together these used 60 vCPU-minutes."]}}